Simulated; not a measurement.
{"formula": "Gd10Si8O3", "space_group": "P6/mmm", "property": "Mössbauer parameters", "of": {"nucleus": "155Gd"}, "method": {"name": "r²SCAN", "program": "dft", "known_error": "In our tests its isomer shifts missed 17 measured ones by 0.02 mm/s on average, of a range of 0.7."}, "notes": ["The parameters are for atoms at rest. Velocities are for the γ ray of 86.5 keV. The coupling is eQVzz, for the ground level's tabulated quadrupole moment Q of +1270 mb (Stone, IAEA, INDC(NDS)-0833, 2021). A site's number counts its element's sites in the structure's order.", "The isomer shift is against a source in SmPd₃, from the density at the nucleus by a straight line that is fitted to the measured shifts of 17 sites. Thirteen of those sites are in closely related silicides, and none is in an oxide. In our tests on three metals, Vzz was 0.4 to 1.6 times the measured one.", "Spin–orbit coupling is left out, which can move the gradients at and beside Gd. In our tests it moved some heavy elements' by next to nothing, and Bi's in Bi₂Se₃ by over half.", "The gradients are those of the magnetic state, whose order, uneven filling of the orbitals or slight distortion can give a site a gradient or an asymmetry that the structure's symmetry forbids.", "The remaining notes are on the crystal's structure and ground state.", "r²SCAN can choose the wrong magnetic order in a metal."], "caution": "The crystal's structure or ground state is in some doubt; see the notes after the results.", "structure": {"cell": {"a": 10.525, "c": 4.429}, "sites": [["Gd", "1a", 0, 0, 0], ["Gd", "3g", 0.5, 0, 0.5], ["Gd", "6l", 0.2119, 0.4238, 0], ["Si", "2d", "1/3", "2/3", 0.5], ["Si", "6k", 0.2233, 0, 0.5], ["O", "3f", 0.5, 0, 0]], "relaxed_in": "r²SCAN", "starting_structure": "a guess, made by putting other elements into another crystal's structure, and relaxing or resizing it with learned potentials"}, "values": {"sites": {"Gd1": {"isomer_shift_mm_per_s": 0.64, "quadrupole_coupling_mm_per_s": 0.58, "Vzz_1e21_V_per_m2": 1.32, "asymmetry": 0, "Vzz_axis": "along c"}, "Gd2": {"isomer_shift_mm_per_s": 0.33, "quadrupole_coupling_mm_per_s": -12.99, "Vzz_1e21_V_per_m2": -29.5, "asymmetry": 0.09, "Vzz_axis": "along c (towards a neighbouring O)"}, "Gd3": {"isomer_shift_mm_per_s": 0.57, "quadrupole_coupling_mm_per_s": 2.96, "Vzz_1e21_V_per_m2": 6.73, "asymmetry": 0.07, "Vzz_axis": "at right angles to c"}}, "mean_isomer_shift_mm_per_s": 0.51}, "ground_state": {"method": "r²SCAN", "program": "dft", "energy_above_hull_meV_per_atom": 86, "magnetic_order": "ferrimagnetic", "kind_of_order_is_decided_in_this_method": false}, "notes_on_the_results": {"notes": ["At Gd1, a coarser mesh of k-points changes the quadrupole coupling by 0.09 mm/s.", "No hyperfine field is given, since in our tests at Eu and Gd its contact part was 3 to 8 times the whole measured field.", "The remaining notes are on the crystal's structure and ground state.", "The magnetic order is undecided, since the lowest states are too close to rank with confidence."]}, "run_times": {"this_property": ["r²SCAN single point with electric field gradients, 2 runs (21 atoms, spin-polarised): 87 s (275 k-points) and 3.0 min (504 k-points) on 16 vCPUs (AMD EPYC)."]}}